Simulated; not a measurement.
{"formula": "CaCrGe3", "space_group": "P6_3/mmc", "property": "magnetic moments under pressure", "method": {"name": "r²SCAN, from cells of slightly less and more volume with the shape and atoms relaxed, at 0 K", "program": "dft", "known_error": "In our tests of r²SCAN on three strongly magnetic metals, the net moment's fall with pressure was within 12% of the measured one in two of them, but three times too small in YFe₂, and in 29 crystals whose d ln m/d ln V was 1 or more, another meta-GGA found no magnetic order in half, and typically differed by a factor of two in the rest."}, "notes": ["The remaining notes are on the crystal's structure and ground state.", "r²SCAN puts the magnetic metals Cr, Fe and Co too low in energy beside many of their compounds, so one that has been made can seem unstable, most of all where that element is among its competing phases.", "r²SCAN can give a metal moments that are too large, or that the real one lacks, and can choose the wrong order."], "values": {"log_moment_slope_with_log_volume": 1.55, "hydrostatic_bulk_modulus_GPa": 68.7}, "structure": {"cell": {"a": 6.145, "c": 5.761}, "sites": [["Ca", "2c", "1/3", "2/3", 0.25], ["Cr", "2a", 0, 0, 0], ["Ge", "6h", 0.8034, 0.6068, 0.25]], "relaxed_in": "r²SCAN", "starting_structure": "a calculated one from the Alexandria database"}, "ground_state": {"method": "r²SCAN", "program": "dft", "energy_above_hull_meV_per_atom": 10, "magnetic_order": "antiferromagnetic"}, "notes_on_the_results": {"notes": ["With 2% less and more volume (steps of 0.02 in ln V), and the shape and atoms relaxed, in the same magnetic order, the pressure changes by +1.45 and −1.30 GPa, which is a bulk modulus of 68.7 GPa. Each 1% of volume changes a by 0.25% and c by 0.51%.", "The integral of the spin density's size, which is 0.66 μB per atom, changes by −3.09% when squeezed and by +3.12% when stretched, so d ln m/d ln V is 1.55."]}, "run_times": {"this_property": ["r²SCAN relaxation in a fixed cell, 5 runs (10 atoms, 576 k-points, spin-polarised): from 22 s (1 step) to 47 s (3 steps) on 16 vCPUs (Intel Xeon), summing to 2.5 min."]}}